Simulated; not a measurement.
{"formula": "CuAu6In", "space_group": "Amm2", "property": "orbital make-up of the electronic states", "method": {"name": "r²SCAN, with Löwdin's projections of the states", "program": "our DFT code", "known_error": "In our tests on 61 crystals, our DFT code and VASP agreed within 0.05 eV on a centre and 1 point on a share nine times in ten, but another choice of orbitals often changes a share by 10 to 60% of itself, and typically moves a centre by 0.1 eV, or by 0.3 for an early metal's d and 0.7 for a metal's p."}, "notes": ["Our DFT code projects the states on free atoms' orbitals, made orthogonal by Löwdin's method, and our own script averages over energy, so counts and shares are approximate.", "A shell's centre is the mean energy of the middle 80% of its filled states, over all its element's atoms, and its marks are the means around their 10% and 90% points. Its count includes its share of the bonds, so a formally empty shell has one too.", "Energies are from the Fermi level, and states are counted down to −12 eV, or −17 for In 5s and In 5p. A shell may have gaps between its marks, so its centre is a mean and needn't be a level. Weight in a distant band can pull a mark far out, and the centre too.", "Densities of states are of both spins, and are converged to about 5%, except beside narrow peaks and in dips. Those at the Fermi level are averaged over about 0.1 eV, so beside a steep edge they take in its tail.", "These states are calculated without spin–orbit coupling, which would split Au 5d and In 5p."], "caution": "Some of these results are doubtful; see the notes after them.", "values": {"filled_shells": {"Cu 3d": {"electrons_per_atom": 9.8, "centre_eV": -2.47, "lower_mark_eV": -4.1, "upper_mark_eV": -1.9}, "Au 5d": {"electrons_per_atom": 9.7, "centre_eV": -4.62, "lower_mark_eV": -6.5, "upper_mark_eV": -2.6}, "In 5s": {"electrons_per_atom": 1.3, "centre_eV": -6.42, "lower_mark_eV": -9.3, "upper_mark_eV": -1.1}, "In 5p": {"electrons_per_atom": 2.5, "centre_eV": -4.32, "lower_mark_eV": -7.7, "upper_mark_eV": -0.5}}, "states_at_the_fermi_level_per_eV_per_atom": 0.29, "mean_states_per_eV_per_atom_in_ranges_from_the_fermi_level": {"−1.5 to 0 eV": 0.3, "−0.3 to 0 eV": 0.31, "0 to 0.3 eV": 0.29, "0 to 1.5 eV": 0.27}, "shares_at_the_fermi_level_percent": {"Au 5d": 23, "In 5p": 19, "In 5s": 5, "Cu 3d": 4, "the rest": 48}, "states_at_the_fermi_level_per_eV_per_atom_of_its_element": {"Cu 3d": 0.098, "Au 5d": 0.089, "In 5s": 0.12, "In 5p": 0.43}}, "structure": {"cell": {"a": 3.977, "b": 8.349, "c": 8.344}, "sites": [["Cu", "2a", 0, 0, 0], ["Au", "2a", 0, 0, 0.4831], ["Au", "2b", 0.5, 0, 0.2328], ["Au", "4d", 0, 0.2495, 0.7307], ["Au", "4e", 0.5, 0.2291, 0.978], ["In", "2b", 0.5, 0, 0.7295]], "relaxed_in": "r²SCAN", "starting_structure": "a calculated one from the Alexandria database"}, "ground_state": {"method": "r²SCAN", "program": "our DFT code", "energy_above_hull_meV_per_atom": 25, "magnetic_order": "none"}, "notes_on_the_results": {"notes": ["Within 1.5 eV of the Fermi level the density of states, per eV and atom and averaged over about 0.1 eV, is highest (0.40) at the lower end of that range. Within 1.5 eV of the Fermi level it is lowest (0.25) at −1.00 eV.", "The rest of the states lies in shells that aren't named, such as most elements' outer s, or in no orbital, as between the atoms. At the Fermi level it is so large that the named shells are a poor description. Most metals' empty p shells aren't projected on, so their neighbours' counts and shares take in part of that weight."]}, "run_times": {"this_property": ["Our DFT code, r²SCAN single point with density of states (8 atoms, 324 k-points, 2,057-point k-mesh for the density of states): 42 s on 16 vCPUs (AMD EPYC)."]}}